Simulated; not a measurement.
{"formula": "Ba2InGa3Al4", "space_group": "P-4m2", "property": "relaxed structure and formation energy", "method": {"name": "r²SCAN", "program": "dft", "known_error": "On alloys and other crystals with few anions or none in our tests, it missed measured formation enthalpies by 0.05 eV per atom and volumes by 1.5% on average. Its competing phases and elements may have used any of our builds. Put on one zero, their energies agreed within 0.13 meV per atom in nine of ten, but about one magnetic run in fifty ended in another state."}, "notes": ["A learned potential took the relaxation's first steps, and DFT finished it. No distortion of lower symmetry was looked for, except any that an order of spins or orbitals brings, so the crystal may be unstable against one.", "The hull is built from a list of measured and predicted phases of these elements, in the same method. Most of those were relaxed by a learned potential and then loosely by DFT, which in a few left the potential's cell as it was.", "The states at the Fermi level are averaged over about 0.1 eV.", "A label such as Ga1 counts that element's sites, in the structure's order.", "Our list of phases has no other structure of this formula, so none was compared."], "values": {"formation_energy_eV_per_atom": -0.403, "energy_above_hull_meV_per_atom": 25, "cohesive_energy_eV_per_atom": 3.34, "band_gap_eV": 0.0, "states_at_fermi_level_per_eV_per_atom": 0.21, "unenhanced_sommerfeld_coefficient_mJ_per_K2_per_mol_of_atoms": 0.49, "density_g_per_cm3": 4.97, "volume_Å3_per_atom": 23.62, "magnetic_order": "none", "dimensions_of_bonding": 3, "is_polar": false, "nearest_neighbours_Å": {"Ga–Al": 2.62, "In–Al": 2.76, "Ba–Al": 3.51}, "neighbours": {"Ba": "8 Al (4 at 3.51 and 4 at 3.57 Å), 6 Ga (4 at 3.52 and 2 at 3.65 Å) and 2 In at 3.65 Å", "In": "4 Al at 2.76 Å, 4 Ga at 3.26 Å and 4 Ba at 3.65 Å [distorted cuboctahedron]", "Ga1": "4 Al at 2.76 Å, 4 In at 3.26 Å and 4 Ba at 3.65 Å [distorted cuboctahedron]", "Ga2": "5 Al (1 at 2.62 and 4 at 2.70 Å) and 4 Ba at 3.52 Å", "Al1 and Al2": "4 Ga at 2.70 Å, 4 Al at 3.26 Å and 4 Ba at 3.57 Å", "Al3": "3 Ga (1 at 2.62 and 2 at 2.76 Å), 2 In at 2.76 Å and 4 Ba at 3.51 Å"}, "lowest_mixture_of_other_formulas": [{"formula": "BaGa2Al2", "space_group": "I4/mmm", "share_of_atoms": 0.625, "formation_energy_eV_per_atom": -0.438, "structure_is_from": "the Materials Project"}, {"formula": "BaGaAl3", "space_group": "I4mm", "share_of_atoms": 0.25, "formation_energy_eV_per_atom": -0.362, "structure_is_from": "Alexandria"}, {"formula": "BaIn4", "space_group": "I4/mmm", "share_of_atoms": 0.125, "formation_energy_eV_per_atom": -0.513, "structure_is_from": "the Materials Project"}], "energy_above_that_mixture_meV_per_atom": 25}, "structure": {"cell": {"a": 4.612, "c": 11.104}, "sites": [["Ba", "2g", 0, 0.5, 0.2544], ["In", "1a", 0, 0, 0], ["Ga", "1b", 0.5, 0.5, 0], ["Ga", "2g", 0, 0.5, 0.6272], ["Al", "1c", 0.5, 0.5, 0.5], ["Al", "1d", 0, 0, 0.5], ["Al", "2g", 0, 0.5, 0.8635]], "relaxed_in": "r²SCAN", "before_relaxation": {"source": "a calculated one from the Alexandria database", "space_group": "P-4m2", "cell": {"a": 4.62, "c": 11.271}, "sites": [["Ba", "2g", 0, 0.5, 0.2546], ["In", "1a", 0, 0, 0], ["Ga", "1b", 0.5, 0.5, 0], ["Ga", "2g", 0, 0.5, 0.6269], ["Al", "1c", 0.5, 0.5, 0.5], ["Al", "1d", 0, 0, 0.5], ["Al", "2g", 0, 0.5, 0.8626]]}}, "notes_on_the_results": {"notes": ["The formation energy is relative to bcc Ba, tetragonal In, α-Ga and fcc Al.", "No moments survive from a start with parallel spins.", "It has no gap, as the valence and conduction bands overlap, by at least 0.69 eV."]}, "run_times": {"relaxation_and_ground_state": ["The learned potential PET-MAD, first guess at the structure, which DFT may not use (10 atoms): 16 s on 4 vCPUs (AMD EPYC).", "r²SCAN single point, 4 runs (10 atoms): from 13 s (36 k-points, spin-polarised) to 18 s (128 k-points, spin-polarised, light settings) on 4 vCPUs (AMD EPYC), summing to 60 s.", "r²SCAN relaxation (10 atoms, 192 k-points, 5 steps): 10 s on 16 vCPUs (AMD EPYC).", "r²SCAN single point with band energies, 2 runs (10 atoms, 196 k-points): 11 s (bands at 93 k-points) and 20 s (bands at 327 k-points) on 16 vCPUs (AMD EPYC).", "r²SCAN single point with band energies, 2 runs (10 atoms, 196 k-points): 13 s (bands at 15 k-points) and 25 s (bands at 40 k-points) on 4 vCPUs (AMD EPYC).", "Together these used 19 vCPU-minutes."]}}